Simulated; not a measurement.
{"material": "amorphous Sn₅₈Ga₂₅Zn₁₇ oxide", "family": "amorphous oxide semiconductors", "design": {"base": "Sn", "second": "Zn", "second_percent": 17, "third": "Ga", "third_percent": 25, "fourth": null, "fourth_percent": 0}, "nominal_atomic_percent": {"Ga": 9.24, "O": 63.03, "Sn": 21.44, "Zn": 6.28}, "method": "One cell of this glass, which learned potentials quenched from the melt and DFT then relaxed. One cell's values scatter about the glass's. Springs kept the hot anions from pairing. So fast a quench leaves more disorder than a real glass has, and the composition may really crystallise or unmix. VASP then calculated the cells in r²SCAN+rVV10 at one k-point, without spin. A cell counts as relaxed if no force is over 0.15 eV/Å. A learned potential proposes how the ions follow a strain or a field, and directions in which it slides are pinned. That can leave one cell's modulus a fifth too high. The moduli are Voigt's averages, an upper bound. Neighbours are counted within 1.32 times the cation's usual distance to its three nearest anions, and their means are over the cations. The mean bond length averages each kind of bond's median. The formation energy is from the elements' crystals and molecules, whose runs had their own cutoff and k-meshes, with no correction. The electrons' responses are plain r²SCAN's. ε∞ is from our DFT code, by perturbation theory on a 3×3×3 mesh, with the cells as VASP had relaxed them. The ions' part of κ is VASP's, with Born charges from a finite field at one k-point. The spectrum is VASP's, of independent electrons on a 3×3×3 mesh, with the empty bands raised by HSE06's shift. Tauc's line is fitted where α is 30,000 to 200,000 per cm, and no gap is given where it ends well below the cells' lowest transitions. The index is at 633 nm, from our DFT code's ε∞, with that spectrum's dispersion.", "check_against_measurements": {"summary": "Against measurements on dense films and bulk glasses of oxides and oxynitrides, this method's mean error, and its root-mean-square error in a change, were: density 1% low and 5% (45 cases); Young's modulus 18% low and 21% (29 cases); index 1% high and 3% (34 cases); dielectric constant κ 3% low and 37% (76 cases); Tauc gap 13% low and 23% (31 cases, and 1 with no value). Over amorphous materials of all sorts, they were 1% high and 2% for 50 bond lengths, and 1% high and 13% for 53 coordination numbers. No formation energy or thermal conductivity was compared. Those cases had ε∞ from VASP's finite field at one k-point, so the index and κ with our DFT code's ε∞ haven't been compared with measurements.", "properties": {"density": {"bar": "met", "least_change_taken_as_resolved": "12%"}, "Young's modulus": {"bar": "missed, with an error in a change of 21% (23% among films), against a bar of 11% and 64% for predicting no change", "least_change_taken_as_resolved": "26%"}, "refractive index": {"bar": "missed, with an error in a change of 4.1% among films, against a bar of 3.5% and 19% for predicting no change", "least_change_taken_as_resolved": "7%"}, "dielectric constant κ": {"bar": "missed, with an error in a change of 37% (45% among films), against a bar of 15% and 90% for predicting no change", "least_change_taken_as_resolved": "57%"}, "mean bond length": {"bar": "missed, with an error in a change of 2.7% among films, against a bar of 2% and 22% for predicting no change", "least_change_taken_as_resolved": "4%"}, "mean coordination number": {"bar": "missed, with an error in a change of 13% (15% among films), against a bar of 10% and 69% for predicting no change", "least_change_taken_as_resolved": "17%"}}}, "atoms_in_the_cell": {"Ga": 10, "O": 65, "Sn": 22, "Zn": 6}, "density_g_per_cm3": 6.112, "youngs_modulus_gpa": 120.411, "mean_coordination": 5.368, "mean_bond_length_angstrom": 2.02, "formation_energy_ev_per_atom": -1.757, "static_dielectric_constant": 12.992, "refractive_index": 2.086, "bulk_modulus_gpa": 116.006, "shear_modulus_gpa": 45.37, "electronic_dielectric_constant": 4.147, "hse06_gap_between_levels_at_gamma_ev": 2.403, "failures": [], "structure_from_the_learned_potential": {"cubic_cell_side_angstrom": 10.896, "positions_angstrom": {"Ga": [[8.584, 4.077, 4.83], [3.511, 2.929, 5.294], [3.593, 0.304, 6.97], [6.614, 8.889, 10.459], [8.168, 3.014, 1.663], [1.814, 8.435, 5.921], [4.93, 8.582, 5.099], [7.962, 8.252, 4.273], [3.328, 0.35, 4.018], [9.03, 10.321, 8.272]], "O": [[7.879, 10.234, 6.769], [8.651, 6.197, 8.314], [8.449, 7.324, 5.785], [1.264, 6.027, 3.944], [0.585, 8.197, 10.087], [1.758, 3.665, 5.735], [10.464, 0.212, 6.028], [9.576, 3.816, 9.986], [7.869, 9.573, 1.072], [7.304, 0.672, 3.634], [4.544, 10.492, 2.793], [6.994, 4.125, 0.625], [5.187, 0.505, 7.946], [3.023, 6.347, 1.933], [0.34, 7.359, 1.947], [5.59, 5.804, 8.471], [8.221, 1.246, 8.75], [5.44, 10.014, 0.512], [3.294, 5.759, 7.401], [6.711, 1.603, 1.339], [10.762, 10.178, 2.06], [6.861, 1.759, 5.867], [2.043, 9.785, 4.436], [4.158, 4.305, 0.619], [6.349, 7.085, 0.153], [0.18, 8.338, 4.907], [9.085, 7.203, 0.139], [4.553, 2.957, 6.873], [2.654, 8.764, 7.587], [1.186, 3.465, 2.145], [9.528, 1.833, 1.066], [9.84, 4.813, 6.293], [10.399, 10.891, 9.561], [6.261, 8.742, 3.856], [2.268, 0.664, 2.322], [10.683, 2.611, 7.888], [3.312, 7.548, 4.971], [4.315, 2.032, 3.914], [3.49, 6.821, 10.161], [1.995, 0.504, 7.923], [8.982, 9.807, 4.16], [7.476, 3.901, 7.626], [7.034, 5.095, 5.338], [1.047, 5.378, 0.359], [0.174, 1.328, 3.848], [2.694, 3.459, 9.296], [7.923, 9.09, 9.169], [8.545, 7.425, 2.712], [9.715, 5.308, 3.925], [7.491, 3.459, 3.383], [2.675, 8.775, 1.523], [5.547, 2.975, 9.3], [3.797, 1.662, 0.323], [2.521, 1.273, 5.598], [4.008, 4.672, 4.683], [6.046, 5.967, 2.408], [1.094, 6.7, 6.534], [1.032, 2.015, 10.806], [9.365, 2.47, 5.364], [4.36, 10.262, 5.556], [10.416, 9.004, 7.857], [9.267, 4.669, 1.564], [2.519, 10.388, 10.198], [5.273, 8.816, 9.06], [5.653, 7.706, 6.624]], "Sn": [[0.079, 10.206, 4.15], [0.142, 5.28, 2.349], [10.32, 6.545, 5.405], [1.138, 9.738, 8.873], [7.802, 6.03, 1.248], [4.695, 6.261, 0.937], [4.258, 4.238, 8.337], [3.489, 10.536, 1.025], [0.446, 2.072, 5.992], [2.18, 3.728, 0.345], [6.488, 10.516, 2.206], [4.189, 7.408, 8.272], [6.543, 2.062, 7.772], [2.463, 5.589, 5.513], [9.374, 4.265, 8.113], [8.433, 0.599, 5.314], [9.636, 8.621, 1.455], [5.475, 2.768, 0.364], [9.984, 1.9, 9.846], [1.817, 7.295, 0.428], [7.088, 6.105, 7.046], [0.483, 1.458, 1.887]], "Zn": [[5.728, 5.005, 3.97], [2.292, 7.784, 3.196], [2.622, 1.403, 9.551], [9.534, 7.709, 9.164], [6.17, 2.168, 4.068], [6.275, 9.721, 7.688]]}}, "structure_relaxed_by_dft": {"cubic_cell_side_angstrom": 10.88, "positions_angstrom": {"Ga": [[8.559, 4.074, 4.839], [3.512, 2.932, 5.289], [3.576, 0.291, 6.959], [6.612, 8.883, 10.429], [8.154, 3.005, 1.669], [1.807, 8.429, 5.917], [4.927, 8.566, 5.076], [7.962, 8.235, 4.27], [3.323, 0.354, 4.003], [9.02, 10.285, 8.228]], "O": [[7.858, 10.198, 6.727], [8.634, 6.181, 8.324], [8.44, 7.319, 5.796], [1.268, 5.997, 3.94], [0.592, 8.187, 10.078], [1.751, 3.663, 5.742], [10.443, 0.205, 6.037], [9.529, 3.785, 9.996], [7.87, 9.563, 1.054], [7.315, 0.691, 3.602], [4.543, 10.474, 2.783], [6.987, 4.13, 0.618], [5.163, 0.508, 7.941], [3.029, 6.352, 1.954], [0.347, 7.34, 1.944], [5.585, 5.803, 8.475], [8.201, 1.225, 8.722], [5.434, 10.02, 0.494], [3.295, 5.76, 7.384], [6.701, 1.596, 1.319], [10.757, 10.161, 2.056], [6.837, 1.751, 5.854], [2.041, 9.773, 4.44], [4.162, 4.324, 0.63], [6.347, 7.088, 0.153], [0.18, 8.306, 4.861], [9.086, 7.176, 0.132], [4.556, 2.97, 6.873], [2.66, 8.772, 7.58], [1.184, 3.439, 2.169], [9.504, 1.805, 1.077], [9.834, 4.8, 6.308], [10.375, 10.849, 9.551], [6.264, 8.743, 3.83], [2.264, 0.657, 2.318], [10.67, 2.599, 7.893], [3.305, 7.537, 4.968], [4.292, 2.048, 3.876], [3.488, 6.804, 10.142], [1.951, 0.512, 7.886], [8.971, 9.802, 4.14], [7.466, 3.884, 7.621], [7.017, 5.101, 5.35], [1.073, 5.344, 0.371], [0.18, 1.322, 3.856], [2.672, 3.474, 9.287], [7.923, 9.049, 9.132], [8.546, 7.41, 2.7], [9.697, 5.303, 3.932], [7.452, 3.471, 3.383], [2.673, 8.776, 1.498], [5.53, 2.97, 9.297], [3.754, 1.717, 0.348], [2.524, 1.273, 5.586], [4.011, 4.675, 4.683], [6.051, 5.969, 2.411], [1.092, 6.694, 6.542], [1.013, 2.002, 10.792], [9.352, 2.463, 5.354], [4.37, 10.25, 5.546], [10.425, 8.975, 7.814], [9.263, 4.651, 1.574], [2.528, 10.4, 10.16], [5.255, 8.817, 9.042], [5.648, 7.694, 6.611]], "Sn": [[0.076, 10.189, 4.153], [0.149, 5.264, 2.355], [10.303, 6.533, 5.415], [1.136, 9.727, 8.859], [7.798, 6.018, 1.243], [4.695, 6.274, 0.949], [4.244, 4.245, 8.34], [3.487, 10.537, 1.008], [0.45, 2.061, 6.001], [2.202, 3.684, 0.378], [6.486, 10.493, 2.197], [4.179, 7.403, 8.261], [6.52, 2.062, 7.761], [2.46, 5.585, 5.502], [9.355, 4.251, 8.124], [8.412, 0.603, 5.298], [9.633, 8.604, 1.439], [5.465, 2.781, 0.373], [9.954, 1.875, 9.836], [1.82, 7.27, 0.432], [7.077, 6.111, 7.053], [0.475, 1.443, 1.89]], "Zn": [[5.736, 4.98, 3.96], [2.28, 7.806, 3.191], [2.604, 1.424, 9.502], [9.54, 7.689, 9.141], [6.142, 2.154, 4.053], [6.254, 9.709, 7.654]]}}, "run_times": ["r²SCAN response to a field in our DFT code, 4 runs (97 to 103 atoms): 28 to 31 s each on one H100."]}